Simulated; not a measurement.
{"material": "amorphous In₆₅Sn₂₅Ge₁₀ oxide", "family": "amorphous oxide semiconductors", "design": {"base": "In", "second": "Sn", "second_percent": 25, "third": "Ge", "third_percent": 10, "fourth": null, "fourth_percent": 0}, "nominal_atomic_percent": {"Ge": 3.74, "In": 24.3, "O": 62.62, "Sn": 9.35}, "method": "One cell of this glass, which learned potentials quenched from the melt and DFT then relaxed. One cell's values scatter about the glass's. Springs kept the hot anions from pairing. So fast a quench leaves more disorder than a real glass has, and the composition may really crystallise or unmix. VASP then calculated the cells in r²SCAN+rVV10 at one k-point, without spin. A cell counts as relaxed if no force is over 0.15 eV/Å. A learned potential proposes how the ions follow a strain or a field, and directions in which it slides are pinned. That can leave one cell's modulus a fifth too high. The moduli are Voigt's averages, an upper bound. Neighbours are counted within 1.32 times the cation's usual distance to its three nearest anions, and their means are over the cations. The mean bond length averages each kind of bond's median. The formation energy is from the elements' crystals and molecules, whose runs had their own cutoff and k-meshes, with no correction. The electrons' responses are plain r²SCAN's. ε∞ is from our DFT code, by perturbation theory on a 3×3×3 mesh, with the cells as VASP had relaxed them. The ions' part of κ is VASP's, with Born charges from a finite field at one k-point. The spectrum is VASP's, of independent electrons on a 3×3×3 mesh, with the empty bands raised by HSE06's shift. Tauc's line is fitted where α is 30,000 to 200,000 per cm, and no gap is given where it ends well below the cells' lowest transitions. The index is at 633 nm, from our DFT code's ε∞, with that spectrum's dispersion.", "check_against_measurements": {"summary": "Against measurements on dense films and bulk glasses of oxides and oxynitrides, this method's mean error, and its root-mean-square error in a change, were: density 1% low and 5% (45 cases); Young's modulus 18% low and 21% (29 cases); index 1% high and 3% (34 cases); dielectric constant κ 3% low and 37% (76 cases); Tauc gap 13% low and 23% (31 cases, and 1 with no value). Over amorphous materials of all sorts, they were 1% high and 2% for 50 bond lengths, and 1% high and 13% for 53 coordination numbers. No formation energy or thermal conductivity was compared. Those cases had ε∞ from VASP's finite field at one k-point, so the index and κ with our DFT code's ε∞ haven't been compared with measurements.", "properties": {"density": {"bar": "met", "least_change_taken_as_resolved": "12%"}, "Young's modulus": {"bar": "missed, with an error in a change of 21% (23% among films), against a bar of 11% and 64% for predicting no change", "least_change_taken_as_resolved": "26%"}, "refractive index": {"bar": "missed, with an error in a change of 4.1% among films, against a bar of 3.5% and 19% for predicting no change", "least_change_taken_as_resolved": "7%"}, "dielectric constant κ": {"bar": "missed, with an error in a change of 37% (45% among films), against a bar of 15% and 90% for predicting no change", "least_change_taken_as_resolved": "57%"}, "mean bond length": {"bar": "missed, with an error in a change of 2.7% among films, against a bar of 2% and 22% for predicting no change", "least_change_taken_as_resolved": "4%"}, "mean coordination number": {"bar": "missed, with an error in a change of 13% (15% among films), against a bar of 10% and 69% for predicting no change", "least_change_taken_as_resolved": "17%"}}}, "atoms_in_the_cell": {"Ge": 4, "In": 24, "O": 62, "Sn": 9}, "density_g_per_cm3": 6.752, "youngs_modulus_gpa": 103.372, "mean_coordination": 5.703, "mean_bond_length_angstrom": 2.111, "formation_energy_ev_per_atom": -1.787, "static_dielectric_constant": 17.775, "refractive_index": 2.154, "bulk_modulus_gpa": 108.135, "shear_modulus_gpa": 38.552, "electronic_dielectric_constant": 4.394, "hse06_gap_between_levels_at_gamma_ev": 2.345, "failures": [], "structure_from_the_learned_potential": {"cubic_cell_side_angstrom": 10.846, "positions_angstrom": {"Ge": [[2.479, 4.623, 9.955], [2.729, 5.753, 2.358], [0.988, 3.819, 7.293], [5.326, 9.467, 0.461]], "In": [[4.728, 1.727, 9.167], [8.525, 5.044, 2.228], [9.03, 8.714, 6.441], [5.505, 6.75, 1.427], [10.765, 6.585, 0.358], [6.717, 7.236, 4.745], [3.223, 1.932, 5.544], [4.447, 4.99, 6.77], [8.478, 9.172, 2.222], [9.485, 3.443, 9.955], [6.849, 2.699, 6.657], [8.598, 1.775, 4.184], [3.336, 7.397, 4.799], [10.0, 1.049, 1.376], [3.405, 0.427, 2.898], [9.085, 5.256, 6.0], [1.293, 7.012, 7.698], [3.797, 3.104, 1.417], [4.58, 7.879, 8.559], [0.889, 3.536, 3.763], [10.171, 0.981, 7.306], [2.068, 8.942, 1.482], [5.831, 4.254, 3.887], [6.831, 1.682, 1.263]], "O": [[4.787, 3.304, 5.475], [2.583, 8.552, 8.372], [6.622, 1.379, 8.256], [3.985, 9.905, 1.489], [9.784, 4.783, 0.646], [9.057, 7.17, 4.923], [4.502, 8.028, 10.683], [7.963, 4.584, 8.923], [4.854, 9.914, 7.913], [6.818, 1.26, 5.088], [1.127, 5.72, 9.608], [2.51, 4.221, 8.074], [7.27, 4.466, 5.563], [4.489, 4.862, 2.247], [5.023, 5.959, 4.964], [6.834, 5.903, 0.03], [10.817, 2.812, 8.316], [1.337, 2.969, 5.802], [9.952, 10.494, 5.657], [5.049, 8.517, 5.227], [10.471, 9.115, 3.273], [5.749, 6.174, 8.233], [3.327, 0.232, 9.849], [2.887, 2.836, 10.299], [1.481, 0.237, 1.34], [1.117, 7.737, 5.148], [0.128, 5.312, 6.899], [3.155, 6.605, 6.8], [5.325, 3.556, 8.05], [10.126, 5.009, 3.862], [7.463, 3.276, 2.828], [5.564, 2.944, 10.78], [6.529, 8.657, 1.471], [4.048, 5.352, 10.149], [0.779, 0.088, 8.873], [6.748, 8.47, 9.294], [10.426, 2.011, 3.245], [2.195, 5.249, 3.944], [9.317, 7.1, 2.037], [0.233, 2.354, 0.125], [1.777, 0.015, 6.15], [4.273, 0.297, 4.801], [2.336, 9.548, 3.546], [2.153, 4.621, 1.091], [9.365, 7.483, 9.912], [7.209, 9.68, 6.672], [7.393, 9.138, 4.096], [8.192, 0.486, 2.486], [3.67, 7.272, 2.522], [9.563, 10.008, 0.523], [8.47, 2.004, 0.127], [5.001, 1.654, 2.219], [6.837, 6.049, 2.985], [1.202, 6.907, 2.106], [3.351, 1.514, 7.576], [8.973, 10.479, 8.531], [9.047, 2.453, 6.216], [10.693, 8.496, 7.738], [2.631, 2.371, 3.328], [0.949, 8.403, 10.674], [8.211, 6.874, 7.17], [6.083, 0.016, 10.527]], "Sn": [[5.906, 4.584, 9.659], [1.656, 1.155, 10.408], [6.035, 10.265, 5.132], [0.795, 9.776, 4.79], [7.735, 6.727, 9.084], [10.308, 9.32, 9.617], [6.894, 10.303, 8.566], [10.628, 7.061, 3.628], [2.819, 10.446, 7.894]]}}, "structure_relaxed_by_dft": {"cubic_cell_side_angstrom": 10.789, "positions_angstrom": {"Ge": [[2.433, 4.496, 10.041], [2.669, 5.884, 2.294], [0.97, 3.89, 7.361], [5.408, 9.35, 0.31]], "In": [[4.787, 1.608, 9.094], [8.494, 4.959, 2.41], [9.187, 8.623, 6.084], [5.53, 6.614, 1.648], [10.615, 6.411, 0.363], [6.612, 6.844, 5.278], [3.182, 1.992, 5.357], [4.194, 4.882, 6.881], [8.273, 8.937, 2.438], [9.391, 3.351, 9.967], [6.785, 2.773, 6.689], [8.571, 1.637, 4.214], [3.271, 7.574, 5.379], [9.846, 0.701, 1.241], [3.805, 0.165, 3.03], [9.171, 4.99, 5.869], [1.157, 7.046, 8.049], [3.702, 3.029, 1.522], [4.805, 8.173, 8.274], [0.803, 3.39, 3.675], [10.037, 1.052, 7.204], [2.327, 8.921, 0.826], [5.735, 4.193, 3.923], [6.764, 1.69, 1.382]], "O": [[4.787, 3.266, 5.506], [2.839, 8.629, 7.471], [6.863, 1.601, 8.41], [4.077, 10.053, 1.248], [9.618, 4.646, 0.738], [9.732, 6.888, 5.012], [4.259, 8.24, 10.322], [7.855, 4.583, 8.939], [5.223, 10.287, 7.776], [6.802, 1.163, 5.271], [0.964, 5.386, 9.649], [2.517, 4.01, 8.197], [7.12, 4.644, 5.638], [4.332, 4.83, 2.403], [4.665, 5.941, 5.05], [6.73, 5.931, 0.11], [10.757, 2.783, 8.362], [1.361, 3.192, 5.787], [9.871, 10.63, 5.503], [5.205, 8.253, 6.085], [10.206, 9.129, 3.289], [5.658, 6.213, 8.241], [3.221, 0.195, 9.552], [2.843, 2.718, 10.376], [0.789, 10.385, 0.172], [1.506, 8.352, 4.677], [10.755, 5.312, 7.163], [2.618, 6.214, 6.833], [5.259, 3.56, 8.103], [9.778, 4.261, 3.937], [7.369, 3.182, 2.923], [5.477, 2.908, 0.042], [6.381, 8.55, 1.549], [3.97, 5.311, 10.231], [0.942, 0.294, 8.247], [6.772, 8.541, 9.361], [10.565, 1.412, 3.311], [1.618, 5.546, 3.711], [9.411, 6.91, 2.187], [0.218, 2.222, 0.253], [1.835, 0.349, 5.646], [4.323, 10.649, 4.966], [1.928, 10.252, 2.651], [2.07, 4.596, 1.173], [9.35, 7.293, 9.726], [7.687, 9.806, 6.948], [7.358, 8.767, 4.494], [8.05, 0.355, 2.56], [3.696, 7.344, 2.313], [9.135, 9.576, 0.554], [8.393, 1.889, 0.205], [5.019, 1.751, 2.498], [6.81, 5.997, 3.22], [1.294, 7.174, 1.742], [3.512, 1.599, 7.36], [9.215, 0.02, 8.91], [8.966, 2.616, 6.17], [10.579, 8.579, 7.686], [2.586, 2.393, 3.305], [1.12, 8.011, 10.016], [8.052, 6.904, 6.933], [6.139, 0.078, 10.526]], "Sn": [[5.82, 4.582, 9.721], [1.501, 1.203, 9.965], [6.113, 10.099, 5.717], [0.671, 10.404, 4.192], [7.653, 6.692, 8.912], [10.271, 9.22, 9.665], [7.224, 10.468, 8.78], [0.203, 7.236, 3.533], [2.761, 10.579, 7.475]]}}, "run_times": ["r²SCAN response to a field in our DFT code, 4 runs (99 atoms): 27 to 32 s each on one H100."]}